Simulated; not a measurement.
{"material": "amorphous Zr₀.₆La₀.₄O₁.₈ on GaN", "family": "amorphous insulators on GaN and silicon carbide", "design": {"channel": "GaN", "host": "Zr", "guest": "La", "share": 0.4, "nitrogen": 0}, "what": "one cell of amorphous Zr₀.₆La₀.₄O₁.₈", "formula": "La14Zr21O63", "method": "Quenched from the melt with the learned potential PET-MAD, which also gave the vibrations, and relaxed with its cell in r²SCAN (our DFT code). The gap with vibrations is from one snapshot, so its difference from the gap at rest is noisy. A gap is at Γ. It passes over one filled level for every 20 anions, and up to as many empty ones that are spread over fewer than ten atoms. The optical permittivity is from r²SCAN in VASP.", "check_against_measurements": {"summary": "Barriers for holes were compared with 18 photoemission values from three groups, mostly of simple oxides on GaN. A change of insulator within one group's values was 0.63 eV off, against 1.03 eV for predicting no change, but among the metal oxides alone it was hardly better than predicting no change. Barriers for electrons failed the same check (1.6 eV off, no better than no change), and oxynitrides, the interface's own dipole and the other properties are unchecked.", "properties": {"barrier for holes": {"bar": "missed, with an error in a change of 0.63 eV, where 0.5 was allowed and predicting no change gives 1.03", "least_change_taken_as_resolved": "0.65 eV"}}, "failed": {"barrier for electrons": "an error in a change of 1.63 eV, against a bar of 0.50 and 1.60 for predicting no change"}}, "known_limit": "Against 12 measured cases on GaN and SiC, ten of this method's conduction edges were within about 0.8 eV, as often high as low. MgO's was about 3 eV too low, and that of an oxide of Al and Ti 1.5 eV too high. So a change in the barrier for electrons between insulators was no better than predicting none.", "caveats": ["By our own rule, a cell is partly crystallised if its cations' strongest Bragg peak is over half a perfect crystal's. Glassy ones have 0.15 to 0.4 of it, and some lie between.", "The hybrid's gaps of these glasses can miss those of real films by about 2 eV either way. Silica's is 9.9 eV against a measured 8.9 (Afanas'ev and Stesmans, 2000), and MgO's barriers on GaN are 2.3 eV for holes and 0.1 for electrons, against a measured 1.2 and 2.8 (Supardan and colleagues, 2019)."], "quench_ps": 14.1, "partly_crystallised": false, "density_g_cm3": 5.639, "optical_permittivity_zz": 4.365, "gap_ev": {"r2scan": 4.047, "hse06": 5.104, "dielectric_dependent_pbe0": 5.674, "dielectric_dependent_pbe0_with_vibrations": 5.438}, "cations": {"La": {"anions_around": 7.286, "median_bond_angstrom": 2.519}, "Zr": {"anions_around": 6.048, "median_bond_angstrom": 2.121}}, "largest_force_left_ev_angstrom": 0.042, "structure_from_learned_potential": {"lattice_angstrom": [[11.306, 0.0, 0.0], [0.0, 11.306, 0.0], [0.0, 0.0, 11.306]], "sites_fractional": [["O", 0.8068, 0.5943, 0.3435], ["O", 0.4944, 0.0648, 0.3632], ["O", 0.8874, 0.7193, 0.5271], ["O", 0.9456, 0.4854, 0.6735], ["La", 0.7049, 0.4091, 0.2917], ["Zr", 0.787, 0.6487, 0.0351], ["O", 0.7565, 0.0158, 0.0043], ["La", 0.8971, 0.132, 0.8723], ["Zr", 0.4986, 0.6866, 0.0869], ["O", 0.442, 0.25, 0.5183], ["O", 0.2751, 0.3184, 0.8507], ["La", 0.9246, 0.6712, 0.7316], ["O", 0.6755, 0.8016, 0.6215], ["O", 0.4722, 0.1865, 0.7541], ["O", 0.9038, 0.9938, 0.2948], ["La", 0.4606, 0.7862, 0.5576], ["O", 0.4919, 0.6733, 0.7348], ["O", 0.0778, 0.1445, 0.1632], ["La", 0.2839, 0.7405, 0.2969], ["Zr", 0.9214, 0.3896, 0.0724], ["O", 0.9289, 0.7206, 0.1174], ["O", 0.9476, 0.5412, 0.9471], ["Zr", 0.1704, 0.1569, 0.0139], ["O", 0.739, 0.4119, 0.8149], ["Zr", 0.0924, 0.9363, 0.7998], ["Zr", 0.6148, 0.5587, 0.7923], ["Zr", 0.62, 0.2771, 0.8223], ["O", 0.5999, 0.774, 0.4005], ["La", 0.6258, 0.1361, 0.5556], ["O", 0.9139, 0.3228, 0.2396], ["O", 0.2652, 0.8855, 0.7418], ["O", 0.6694, 0.7494, 0.1228], ["O", 0.0765, 0.9923, 0.614], ["La", 0.9464, 0.9079, 0.4861], ["Zr", 0.9773, 0.6237, 0.3057], ["Zr", 0.0879, 0.6459, 0.0263], ["Zr", 0.8716, 0.1642, 0.3533], ["O", 0.2896, 0.2669, 0.114], ["Zr", 0.8108, 0.3808, 0.6291], ["O", 0.7935, 0.3093, 0.4574], ["O", 0.063, 0.518, 0.4155], ["Zr", 0.7174, 0.6655, 0.4914], ["Zr", 0.3991, 0.9453, 0.0352], ["La", 0.3935, 0.4119, 0.0022], ["Zr", 0.3489, 0.0628, 0.4744], ["O", 0.087, 0.7573, 0.8724], ["O", 0.2949, 0.0504, 0.9216], ["O", 0.5745, 0.5695, 0.9729], ["O", 0.3144, 0.8996, 0.4321], ["O", 0.2838, 0.0272, 0.143], ["O", 0.2759, 0.133, 0.6333], ["O", 0.644, 0.3111, 0.6406], ["O", 0.4919, 0.4187, 0.8039], ["O", 0.5032, 0.9578, 0.8739], ["O", 0.0565, 0.7783, 0.3391], ["Zr", 0.3814, 0.03, 0.7648], ["La", 0.692, 0.8996, 0.8024], ["O", 0.3733, 0.4632, 0.5936], ["O", 0.7215, 0.5571, 0.6347], ["Zr", 0.3563, 0.3113, 0.6878], ["O", 0.2161, 0.5465, 0.947], ["O", 0.4715, 0.9887, 0.6063], ["O", 0.5571, 0.2639, 0.9951], ["O", 0.0479, 0.516, 0.1662], ["O", 0.0579, 0.0009, 0.9714], ["O", 0.3924, 0.7726, 0.974], ["O", 0.7071, 0.1193, 0.7772], ["O", 0.8053, 0.2617, 0.0083], ["O", 0.4964, 0.3158, 0.2729], ["O", 0.7985, 0.0604, 0.484], ["O", 0.0441, 0.2935, 0.9762], ["O", 0.9145, 0.9096, 0.7701], ["O", 0.9307, 0.2487, 0.6871], ["O", 0.7501, 0.6906, 0.8616], ["O", 0.277, 0.1678, 0.3488], ["O", 0.3991, 0.5797, 0.1728], ["La", 0.1313, 0.3155, 0.2903], ["Zr", 0.4037, 0.1637, 0.2242], ["O", 0.5216, 0.0548, 0.1209], ["O", 0.0314, 0.1864, 0.4413], ["O", 0.7183, 0.1696, 0.2462], ["O", 0.1748, 0.3423, 0.6207], ["La", 0.046, 0.9315, 0.165], ["O", 0.5869, 0.5147, 0.4263], ["Zr", 0.4431, 0.4047, 0.4293], ["La", 0.6274, 0.9171, 0.2648], ["Zr", 0.0863, 0.1736, 0.6183], ["La", 0.2938, 0.6874, 0.8054], ["O", 0.7757, 0.4918, 0.1122], ["O", 0.1744, 0.7634, 0.1237], ["O", 0.452, 0.8376, 0.188], ["O", 0.0977, 0.128, 0.799], ["La", 0.0905, 0.4137, 0.8081], ["O", 0.2993, 0.6626, 0.4862], ["O", 0.1531, 0.5893, 0.6906], ["Zr", 0.6781, 0.1518, 0.0759], ["Zr", 0.2026, 0.5214, 0.532], ["O", 0.2793, 0.4344, 0.3767]]}, "structure_after_r2scan": {"lattice_angstrom": [[11.286, -0.063, -0.208], [-0.063, 11.162, -0.201], [-0.208, -0.201, 11.387]], "sites_fractional": [["O", 0.8039, 0.5934, 0.342], ["O", 0.496, 0.0684, 0.3689], ["O", 0.8911, 0.7202, 0.5256], ["O", 0.9461, 0.4846, 0.678], ["La", 0.6997, 0.4074, 0.2865], ["Zr", 0.7811, 0.649, 0.0344], ["O", 0.7604, 0.007, 0.9953], ["La", 0.8988, 0.1259, 0.8656], ["Zr", 0.5054, 0.6919, 0.0943], ["O", 0.4412, 0.2498, 0.5254], ["O", 0.2784, 0.3197, 0.8491], ["La", 0.9234, 0.6785, 0.7292], ["O", 0.6829, 0.8019, 0.6225], ["O", 0.4744, 0.1894, 0.7611], ["O", 0.8892, 0.9892, 0.2827], ["La", 0.4604, 0.7847, 0.5566], ["O", 0.4999, 0.6871, 0.7383], ["O", 0.0771, 0.1418, 0.1642], ["La", 0.2848, 0.7358, 0.2948], ["Zr", 0.9179, 0.3882, 0.0697], ["O", 0.9307, 0.7221, 0.1125], ["O", 0.9488, 0.5345, 0.9488], ["Zr", 0.1701, 0.1521, 0.0197], ["O", 0.7431, 0.424, 0.8186], ["Zr", 0.1025, 0.9379, 0.7993], ["Zr", 0.6188, 0.5645, 0.7905], ["Zr", 0.629, 0.2844, 0.8314], ["O", 0.6024, 0.7782, 0.4024], ["La", 0.6275, 0.1319, 0.5642], ["O", 0.91, 0.32, 0.2363], ["O", 0.2694, 0.8787, 0.7336], ["O", 0.6771, 0.7576, 0.1307], ["O", 0.0781, 0.9878, 0.6117], ["La", 0.9451, 0.9081, 0.4782], ["Zr", 0.9747, 0.6185, 0.3049], ["Zr", 0.0888, 0.6452, 0.0232], ["Zr", 0.8637, 0.1631, 0.3489], ["O", 0.2897, 0.2719, 0.1195], ["Zr", 0.8091, 0.3827, 0.6276], ["O", 0.786, 0.3049, 0.4556], ["O", 0.0612, 0.5127, 0.4138], ["Zr", 0.7164, 0.6659, 0.4901], ["Zr", 0.3969, 0.9424, 0.0352], ["La", 0.3941, 0.4115, 0.0067], ["Zr", 0.3497, 0.0657, 0.4758], ["O", 0.0929, 0.7591, 0.8748], ["O", 0.2798, 0.0336, 0.9144], ["O", 0.5881, 0.583, 0.9737], ["O", 0.3185, 0.8991, 0.4268], ["O", 0.2856, 0.0361, 0.1362], ["O", 0.2762, 0.1313, 0.6351], ["O", 0.644, 0.3144, 0.6484], ["O", 0.4959, 0.4237, 0.8093], ["O", 0.5012, 0.9647, 0.8843], ["O", 0.053, 0.7772, 0.3363], ["Zr", 0.3819, 0.0324, 0.7676], ["La", 0.6858, 0.896, 0.8054], ["O", 0.3763, 0.469, 0.6007], ["O", 0.7244, 0.5605, 0.6354], ["Zr", 0.3605, 0.3142, 0.6913], ["O", 0.2165, 0.5462, 0.9484], ["O", 0.4718, 0.988, 0.6124], ["O", 0.555, 0.2649, 0.9957], ["O", 0.0495, 0.5152, 0.1668], ["O", 0.0538, 0.0038, 0.9688], ["O", 0.3956, 0.767, 0.9756], ["O", 0.7025, 0.1187, 0.7764], ["O", 0.7941, 0.2605, 0.9929], ["O", 0.4974, 0.3184, 0.2822], ["O", 0.7763, 0.0482, 0.4593], ["O", 0.041, 0.2886, 0.979], ["O", 0.9216, 0.9116, 0.7676], ["O", 0.927, 0.2457, 0.6818], ["O", 0.7554, 0.6959, 0.8618], ["O", 0.2771, 0.1656, 0.3496], ["O", 0.4102, 0.5762, 0.1709], ["La", 0.1292, 0.3133, 0.291], ["Zr", 0.4045, 0.1636, 0.2293], ["O", 0.5212, 0.0559, 0.1246], ["O", 0.0243, 0.1735, 0.4412], ["O", 0.7154, 0.171, 0.2328], ["O", 0.1765, 0.3407, 0.6189], ["La", 0.0294, 0.9262, 0.1556], ["O", 0.5884, 0.5185, 0.431], ["Zr", 0.4457, 0.406, 0.4388], ["La", 0.6378, 0.9295, 0.2776], ["Zr", 0.0857, 0.1714, 0.6179], ["La", 0.2975, 0.6842, 0.8041], ["O", 0.7763, 0.4921, 0.113], ["O", 0.1757, 0.7684, 0.1256], ["O", 0.4504, 0.8415, 0.1896], ["O", 0.0978, 0.1307, 0.7958], ["La", 0.0895, 0.4096, 0.8105], ["O", 0.2943, 0.6635, 0.4886], ["O", 0.1518, 0.5877, 0.6903], ["Zr", 0.6745, 0.1421, 0.0639], ["Zr", 0.2016, 0.5202, 0.5339], ["O", 0.2823, 0.4335, 0.3802]]}, "run_times": ["r²SCAN and HSE06 on the channel's crystal in our DFT code (4 atoms): 11 s on 16 vCPUs (Intel Xeon).", "melt, quench and vibrations of the glass with PET-MAD, 6 runs (98 atoms): 708 to 824 s each on 4 vCPUs (Intel Xeon).", "r²SCAN relaxation of the glass in our DFT code, 6 runs (98 atoms): 171 to 575 s each on 16 vCPUs (AMD EPYC, Intel Xeon).", "levels of the glass in our DFT code, once with HSE06 and twice with dielectric-dependent PBE0, 6 runs (98 atoms): 228 to 655 s each on 16 vCPUs (AMD EPYC, Intel Xeon).", "melt and quench of the insulator on the channel with PET-MAD, 10 runs (275 atoms): 872 to 2,039 s each on 16 vCPUs (AMD EPYC, Intel Xeon).", "r²SCAN relaxation of the stack in our DFT code, 10 runs (365 atoms): 329 to 587 s each on 16 vCPUs (AMD EPYC)."]}